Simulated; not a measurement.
{"series": "A molecule breaks one of a surface atom's bonds (the etchant: HF; the proton's relay: none; the surface: Si₀.₅Ge₀.₅(100)-(2×1), with one H on each dimer atom; the site: 6; the atom's end groups at first: F; the kind of bond: one to the solid; the earlier steps' gas: HF)", "what_changes": "the number of earlier steps on that atom, and where an atom has unlike bonds the one that breaks", "about": "These values are gathered from the members' own records, and the series may have further members that aren't given here. A pair of members is compared in the methods that have both. The methods disagree on it if two put it in opposite orders, each by more than any stated margin, and it's otherwise too close to tell if one is within that margin. Signs are counted likewise. A percentage is null where the mean size is within the margin. Agreement between methods doesn't show that they're right.", "quantities": [{"quantity": "the barrier from the lowest earlier minimum on the surface to the saddle, in eV", "methods_and_checks": ["Plane-wave PAW DFT on slabs in VASP 6.6.1, with no zero-point terms. A learned potential proposed the structures, r²SCAN+rVV10 converged them, and any other method is a single point on those. Where 17 saddles from the same search were set against experiments, mostly for small molecules on silicon and metals, r²SCAN+rVV10's energy from the gas was off by 0.38 eV on average (70% of their mean size), and too low in 16. Against seven measured activation energies of eliminations from silanes, halodisilanes and germanes in the gas, r²SCAN+rVV10 with zero-point terms was off by 0.18 eV on average (8%), and missed our mark on the changes between like reactions (0.28 eV off, or about 100% of their mean size). On those molecules ωB97M-V (7%) and CCSD(T) (5%) met our marks. The highest step of one atom's removal didn't predict the measured activation energies of eight whole etches of Si and SiO₂, and missed our mark. Three of those, all by halogens or their atoms, had a stage for which no path to a stable product was found, and the other five were off by 0.8 eV on average (about 80%). These checks, and any counts of repeated searches, are from calculations in our DFT code, another code. The quickest 26 of 28 steps that were searched afresh in both codes had the same sort of outcome, though in one a search found only a part of the path. Their r²SCAN+rVV10 barriers and other energies differed by a mean 0.018 eV (under 2%), and by at most 0.05 eV but for two reaction energies (0.13 and 0.28 eV), whose searches probably found different products. The other 2 weren't compared. RPBE has no dispersion term, so can put a state that dispersion binds, as it does a large adsorbed molecule, far too high. The methods' agreement is therefore also counted without it. A value “on a cluster” is a hybrid's on the slab, corrected to the named method on a cluster that is cut from it, and so isn't independent of that hybrid's."], "members": [{"member": "0, (*GeH)(*Si)₂SiF, bond to *GeH (a dimer bond)", "note": "Its own record lists a doubt.", "r²SCAN+rVV10": 1.37, "HSE06-D3(BJ)": 1.47, "rev-vdW-DF2": 1.28, "RPBE": 1.36, "ωB97M-V on a cluster": 1.47}, {"member": "0, (*GeH)(*Si)₂SiF, bond to *Si (a back bond)", "note": "Its own record lists a doubt.", "r²SCAN+rVV10": 1.53, "HSE06-D3(BJ)": 1.71, "rev-vdW-DF2": 1.46, "RPBE": 1.56, "ωB97M-V on a cluster": 1.77}, {"member": "1, (*Si)₂SiF₂, bond to *Si (a back bond)", "note": "Its own record lists a doubt.", "r²SCAN+rVV10": 1.53, "CCSD(T) on a cluster": 1.92, "HSE06-D3(BJ)": 1.73, "rev-vdW-DF2": 1.52, "RPBE": 1.6, "ωB97M-V on a cluster": 1.8}, {"member": "2, (*Si)SiF₃, bond to *Si (a back bond)", "note": "Its own record lists a doubt. Earlier steps left its group in a pit, and the value includes the relief of any strain there.", "r²SCAN+rVV10": 1.42, "CCSD(T) on a cluster": 1.78, "HSE06-D3(BJ)": 1.59, "rev-vdW-DF2": 1.4, "RPBE": 1.54, "ωB97M-V on a cluster": 1.63}], "agreement": {"margin": 0.03, "all methods but RPBE and ωB97M-V on a cluster and CCSD(T) on a cluster": {"on_each_member's_sign": {"agree": 4, "disagree": 0}, "on_each_pair's_order": {"agree": 5, "disagree": 0, "too_close_to_tell": 1}}, "all methods": {"on_each_member's_sign": {"agree": 4, "disagree": 0}, "on_each_pair's_order": {"agree": 4, "disagree": 0, "too_close_to_tell": 2}}, "HSE06-D3(BJ) against r²SCAN+rVV10": {"on_each_member's_sign": {"agree": 4, "disagree": 0}, "on_each_pair's_order": {"agree": 5, "disagree": 0, "too_close_to_tell": 1}, "mean_difference": 0.162, "mean_absolute_difference_as_percent_of_the_mean_size": 11.1, "mean_absolute_difference_in_changes_between_members_as_percent_of_their_mean_size": 52.5}, "rev-vdW-DF2 against r²SCAN+rVV10": {"on_each_member's_sign": {"agree": 4, "disagree": 0}, "on_each_pair's_order": {"agree": 5, "disagree": 0, "too_close_to_tell": 1}, "mean_difference": -0.0475, "mean_absolute_difference_as_percent_of_the_mean_size": 3.2, "mean_absolute_difference_in_changes_between_members_as_percent_of_their_mean_size": 49.2}, "RPBE against r²SCAN+rVV10": {"on_each_member's_sign": {"agree": 4, "disagree": 0}, "on_each_pair's_order": {"agree": 4, "disagree": 0, "too_close_to_tell": 2}, "mean_difference": 0.0525, "mean_absolute_difference_as_percent_of_the_mean_size": 3.9, "mean_absolute_difference_in_changes_between_members_as_percent_of_their_mean_size": 72.9}, "ωB97M-V on a cluster against r²SCAN+rVV10": {"on_each_member's_sign": {"agree": 4, "disagree": 0}, "on_each_pair's_order": {"agree": 5, "disagree": 0, "too_close_to_tell": 1}, "mean_difference": 0.205, "mean_absolute_difference_as_percent_of_the_mean_size": 14.0, "mean_absolute_difference_in_changes_between_members_as_percent_of_their_mean_size": 91.5}, "CCSD(T) on a cluster against r²SCAN+rVV10": {"on_each_member's_sign": {"agree": 2, "disagree": 0}, "on_each_pair's_order": {"agree": 1, "disagree": 0}, "mean_difference": 0.375, "mean_absolute_difference_as_percent_of_the_mean_size": 25.4, "mean_absolute_difference_in_changes_between_members_as_percent_of_their_mean_size": 27.3}}}, {"quantity": "the largest rise on the whole way from the reactants to the products, any desorption included, in eV", "methods_and_checks": ["Plane-wave PAW DFT on slabs in VASP 6.6.1, with no zero-point terms. A learned potential proposed the structures, r²SCAN+rVV10 converged them, and any other method is a single point on those. Where 17 saddles from the same search were set against experiments, mostly for small molecules on silicon and metals, r²SCAN+rVV10's energy from the gas was off by 0.38 eV on average (70% of their mean size), and too low in 16. Against seven measured activation energies of eliminations from silanes, halodisilanes and germanes in the gas, r²SCAN+rVV10 with zero-point terms was off by 0.18 eV on average (8%), and missed our mark on the changes between like reactions (0.28 eV off, or about 100% of their mean size). On those molecules ωB97M-V (7%) and CCSD(T) (5%) met our marks. The highest step of one atom's removal didn't predict the measured activation energies of eight whole etches of Si and SiO₂, and missed our mark. Three of those, all by halogens or their atoms, had a stage for which no path to a stable product was found, and the other five were off by 0.8 eV on average (about 80%). These checks, and any counts of repeated searches, are from calculations in our DFT code, another code. The quickest 26 of 28 steps that were searched afresh in both codes had the same sort of outcome, though in one a search found only a part of the path. Their r²SCAN+rVV10 barriers and other energies differed by a mean 0.018 eV (under 2%), and by at most 0.05 eV but for two reaction energies (0.13 and 0.28 eV), whose searches probably found different products. The other 2 weren't compared. RPBE has no dispersion term, so can put a state that dispersion binds, as it does a large adsorbed molecule, far too high. The methods' agreement is therefore also counted without it. A value “on a cluster” is a hybrid's on the slab, corrected to the named method on a cluster that is cut from it, and so isn't independent of that hybrid's."], "members": [{"member": "0, (*GeH)(*Si)₂SiF, bond to *GeH (a dimer bond)", "note": "Its own record lists a doubt.", "r²SCAN+rVV10": 1.37, "HSE06-D3(BJ)": 1.47, "rev-vdW-DF2": 1.28, "RPBE": 1.36, "ωB97M-V on a cluster": 1.47}, {"member": "0, (*GeH)(*Si)₂SiF, bond to *Si (a back bond)", "note": "Its own record lists a doubt.", "r²SCAN+rVV10": 1.53, "HSE06-D3(BJ)": 1.71, "rev-vdW-DF2": 1.46, "RPBE": 1.56, "ωB97M-V on a cluster": 1.77}, {"member": "1, (*Si)₂SiF₂, bond to *Si (a back bond)", "note": "Its own record lists a doubt.", "r²SCAN+rVV10": 1.53, "CCSD(T) on a cluster": 1.92, "HSE06-D3(BJ)": 1.73, "rev-vdW-DF2": 1.52, "RPBE": 1.6, "ωB97M-V on a cluster": 1.8}, {"member": "2, (*Si)SiF₃, bond to *Si (a back bond)", "note": "Its own record lists a doubt. Earlier steps left its group in a pit, and the value includes the relief of any strain there.", "r²SCAN+rVV10": 1.42, "CCSD(T) on a cluster": 1.78, "HSE06-D3(BJ)": 1.59, "rev-vdW-DF2": 1.4, "RPBE": 1.54, "ωB97M-V on a cluster": 1.63}], "agreement": {"margin": 0.03, "all methods but RPBE and ωB97M-V on a cluster and CCSD(T) on a cluster": {"on_each_member's_sign": {"agree": 4, "disagree": 0}, "on_each_pair's_order": {"agree": 5, "disagree": 0, "too_close_to_tell": 1}}, "all methods": {"on_each_member's_sign": {"agree": 4, "disagree": 0}, "on_each_pair's_order": {"agree": 4, "disagree": 0, "too_close_to_tell": 2}}, "HSE06-D3(BJ) against r²SCAN+rVV10": {"on_each_member's_sign": {"agree": 4, "disagree": 0}, "on_each_pair's_order": {"agree": 5, "disagree": 0, "too_close_to_tell": 1}, "mean_difference": 0.162, "mean_absolute_difference_as_percent_of_the_mean_size": 11.1, "mean_absolute_difference_in_changes_between_members_as_percent_of_their_mean_size": 52.5}, "rev-vdW-DF2 against r²SCAN+rVV10": {"on_each_member's_sign": {"agree": 4, "disagree": 0}, "on_each_pair's_order": {"agree": 5, "disagree": 0, "too_close_to_tell": 1}, "mean_difference": -0.0475, "mean_absolute_difference_as_percent_of_the_mean_size": 3.2, "mean_absolute_difference_in_changes_between_members_as_percent_of_their_mean_size": 49.2}, "RPBE against r²SCAN+rVV10": {"on_each_member's_sign": {"agree": 4, "disagree": 0}, "on_each_pair's_order": {"agree": 4, "disagree": 0, "too_close_to_tell": 2}, "mean_difference": 0.0525, "mean_absolute_difference_as_percent_of_the_mean_size": 3.9, "mean_absolute_difference_in_changes_between_members_as_percent_of_their_mean_size": 72.9}, "ωB97M-V on a cluster against r²SCAN+rVV10": {"on_each_member's_sign": {"agree": 4, "disagree": 0}, "on_each_pair's_order": {"agree": 5, "disagree": 0, "too_close_to_tell": 1}, "mean_difference": 0.205, "mean_absolute_difference_as_percent_of_the_mean_size": 14.0, "mean_absolute_difference_in_changes_between_members_as_percent_of_their_mean_size": 91.5}, "CCSD(T) on a cluster against r²SCAN+rVV10": {"on_each_member's_sign": {"agree": 2, "disagree": 0}, "on_each_pair's_order": {"agree": 1, "disagree": 0}, "mean_difference": 0.375, "mean_absolute_difference_as_percent_of_the_mean_size": 25.4, "mean_absolute_difference_in_changes_between_members_as_percent_of_their_mean_size": 27.3}}}, {"quantity": "the saddle's energy from the gas, in eV", "methods_and_checks": ["Plane-wave PAW DFT on slabs in VASP 6.6.1, with no zero-point terms. A learned potential proposed the structures, r²SCAN+rVV10 converged them, and any other method is a single point on those. Where 17 saddles from the same search were set against experiments, mostly for small molecules on silicon and metals, r²SCAN+rVV10's energy from the gas was off by 0.38 eV on average (70% of their mean size), and too low in 16. Against seven measured activation energies of eliminations from silanes, halodisilanes and germanes in the gas, r²SCAN+rVV10 with zero-point terms was off by 0.18 eV on average (8%), and missed our mark on the changes between like reactions (0.28 eV off, or about 100% of their mean size). On those molecules ωB97M-V (7%) and CCSD(T) (5%) met our marks. The highest step of one atom's removal didn't predict the measured activation energies of eight whole etches of Si and SiO₂, and missed our mark. Three of those, all by halogens or their atoms, had a stage for which no path to a stable product was found, and the other five were off by 0.8 eV on average (about 80%). These checks, and any counts of repeated searches, are from calculations in our DFT code, another code. The quickest 26 of 28 steps that were searched afresh in both codes had the same sort of outcome, though in one a search found only a part of the path. Their r²SCAN+rVV10 barriers and other energies differed by a mean 0.018 eV (under 2%), and by at most 0.05 eV but for two reaction energies (0.13 and 0.28 eV), whose searches probably found different products. The other 2 weren't compared. RPBE has no dispersion term, so can put a state that dispersion binds, as it does a large adsorbed molecule, far too high. The methods' agreement is therefore also counted without it. A value “on a cluster” is a hybrid's on the slab, corrected to the named method on a cluster that is cut from it, and so isn't independent of that hybrid's."], "members": [{"member": "0, (*GeH)(*Si)₂SiF, bond to *GeH (a dimer bond)", "note": "Its own record lists a doubt.", "r²SCAN+rVV10": 0.97, "HSE06-D3(BJ)": 1.13, "rev-vdW-DF2": 0.93, "RPBE": 1.31, "ωB97M-V on a cluster": 1.13}, {"member": "0, (*GeH)(*Si)₂SiF, bond to *Si (a back bond)", "note": "Its own record lists a doubt.", "r²SCAN+rVV10": 1.14, "HSE06-D3(BJ)": 1.37, "rev-vdW-DF2": 1.11, "RPBE": 1.49, "ωB97M-V on a cluster": 1.41}, {"member": "1, (*Si)₂SiF₂, bond to *Si (a back bond)", "note": "Its own record lists a doubt.", "r²SCAN+rVV10": 1.21, "CCSD(T) on a cluster": 1.68, "HSE06-D3(BJ)": 1.47, "rev-vdW-DF2": 1.25, "RPBE": 1.62, "ωB97M-V on a cluster": 1.53}, {"member": "2, (*Si)SiF₃, bond to *Si (a back bond)", "note": "Its own record lists a doubt. Earlier steps left its group in a pit, and the value includes the relief of any strain there.", "r²SCAN+rVV10": 1.14, "CCSD(T) on a cluster": 1.57, "HSE06-D3(BJ)": 1.37, "rev-vdW-DF2": 1.16, "RPBE": 1.52, "ωB97M-V on a cluster": 1.41}], "agreement": {"margin": 0.03, "all methods but RPBE and ωB97M-V on a cluster and CCSD(T) on a cluster": {"on_each_member's_sign": {"agree": 4, "disagree": 0}, "on_each_pair's_order": {"agree": 5, "disagree": 0, "too_close_to_tell": 1}}, "all methods": {"on_each_member's_sign": {"agree": 4, "disagree": 0}, "on_each_pair's_order": {"agree": 5, "disagree": 0, "too_close_to_tell": 1}}, "HSE06-D3(BJ) against r²SCAN+rVV10": {"on_each_member's_sign": {"agree": 4, "disagree": 0}, "on_each_pair's_order": {"agree": 5, "disagree": 0, "too_close_to_tell": 1}, "mean_difference": 0.22, "mean_absolute_difference_as_percent_of_the_mean_size": 19.7, "mean_absolute_difference_in_changes_between_members_as_percent_of_their_mean_size": 41.7}, "rev-vdW-DF2 against r²SCAN+rVV10": {"on_each_member's_sign": {"agree": 4, "disagree": 0}, "on_each_pair's_order": {"agree": 5, "disagree": 0, "too_close_to_tell": 1}, "mean_difference": -0.0025, "mean_absolute_difference_as_percent_of_the_mean_size": 2.9, "mean_absolute_difference_in_changes_between_members_as_percent_of_their_mean_size": 40.3}, "RPBE against r²SCAN+rVV10": {"on_each_member's_sign": {"agree": 4, "disagree": 0}, "on_each_pair's_order": {"agree": 5, "disagree": 0, "too_close_to_tell": 1}, "mean_difference": 0.37, "mean_absolute_difference_as_percent_of_the_mean_size": 33.2, "mean_absolute_difference_in_changes_between_members_as_percent_of_their_mean_size": 33.3}, "ωB97M-V on a cluster against r²SCAN+rVV10": {"on_each_member's_sign": {"agree": 4, "disagree": 0}, "on_each_pair's_order": {"agree": 5, "disagree": 0, "too_close_to_tell": 1}, "mean_difference": 0.255, "mean_absolute_difference_as_percent_of_the_mean_size": 22.9, "mean_absolute_difference_in_changes_between_members_as_percent_of_their_mean_size": 66.7}, "CCSD(T) on a cluster against r²SCAN+rVV10": {"on_each_member's_sign": {"agree": 2, "disagree": 0}, "on_each_pair's_order": {"agree": 1, "disagree": 0}, "mean_difference": 0.45, "mean_absolute_difference_as_percent_of_the_mean_size": 38.3, "mean_absolute_difference_in_changes_between_members_as_percent_of_their_mean_size": 57.1}}}, {"quantity": "the adsorption energy, in eV", "methods_and_checks": ["Plane-wave PAW DFT on slabs in VASP 6.6.1, with no zero-point terms. A learned potential proposed the structures, r²SCAN+rVV10 converged them, and any other method is a single point on those. Where 17 saddles from the same search were set against experiments, mostly for small molecules on silicon and metals, r²SCAN+rVV10's energy from the gas was off by 0.38 eV on average (70% of their mean size), and too low in 16. Against seven measured activation energies of eliminations from silanes, halodisilanes and germanes in the gas, r²SCAN+rVV10 with zero-point terms was off by 0.18 eV on average (8%), and missed our mark on the changes between like reactions (0.28 eV off, or about 100% of their mean size). On those molecules ωB97M-V (7%) and CCSD(T) (5%) met our marks. The highest step of one atom's removal didn't predict the measured activation energies of eight whole etches of Si and SiO₂, and missed our mark. Three of those, all by halogens or their atoms, had a stage for which no path to a stable product was found, and the other five were off by 0.8 eV on average (about 80%). These checks, and any counts of repeated searches, are from calculations in our DFT code, another code. The quickest 26 of 28 steps that were searched afresh in both codes had the same sort of outcome, though in one a search found only a part of the path. Their r²SCAN+rVV10 barriers and other energies differed by a mean 0.018 eV (under 2%), and by at most 0.05 eV but for two reaction energies (0.13 and 0.28 eV), whose searches probably found different products. The other 2 weren't compared. RPBE has no dispersion term, so can put a state that dispersion binds, as it does a large adsorbed molecule, far too high. The methods' agreement is therefore also counted without it. A value “on a cluster” is a hybrid's on the slab, corrected to the named method on a cluster that is cut from it, and so isn't independent of that hybrid's."], "members": [{"member": "0, (*GeH)(*Si)₂SiF, bond to *GeH (a dimer bond)", "note": "Its own record lists a doubt.", "r²SCAN+rVV10": -0.4, "HSE06-D3(BJ)": -0.34, "rev-vdW-DF2": -0.35, "RPBE": -0.05, "ωB97M-V on a cluster": -0.34}, {"member": "0, (*GeH)(*Si)₂SiF, bond to *Si (a back bond)", "note": "Its own record lists a doubt.", "r²SCAN+rVV10": -0.4, "HSE06-D3(BJ)": -0.34, "rev-vdW-DF2": -0.35, "RPBE": -0.06, "ωB97M-V on a cluster": -0.36}, {"member": "1, (*Si)₂SiF₂, bond to *Si (a back bond)", "note": "Its own record lists a doubt.", "r²SCAN+rVV10": -0.32, "CCSD(T) on a cluster": -0.24, "HSE06-D3(BJ)": -0.26, "rev-vdW-DF2": -0.27, "RPBE": 0.01, "ωB97M-V on a cluster": -0.27}, {"member": "2, (*Si)SiF₃, bond to *Si (a back bond)", "note": "Its own record lists a doubt. Earlier steps left its group in a pit, and the value includes the relief of any strain there.", "r²SCAN+rVV10": -0.28, "CCSD(T) on a cluster": -0.21, "HSE06-D3(BJ)": -0.23, "rev-vdW-DF2": -0.23, "RPBE": -0.01, "ωB97M-V on a cluster": -0.22}], "agreement": {"margin": 0.03, "all methods but RPBE and ωB97M-V on a cluster and CCSD(T) on a cluster": {"on_each_member's_sign": {"agree": 4, "disagree": 0}, "on_each_pair's_order": {"agree": 4, "disagree": 0, "too_close_to_tell": 2}}, "all methods": {"on_each_member's_sign": {"agree": 2, "disagree": 0, "too_close_to_tell": 2}, "on_each_pair's_order": {"agree": 4, "disagree": 0, "too_close_to_tell": 2}}, "HSE06-D3(BJ) against r²SCAN+rVV10": {"on_each_member's_sign": {"agree": 4, "disagree": 0}, "on_each_pair's_order": {"agree": 4, "disagree": 0, "too_close_to_tell": 2}, "mean_difference": 0.0575, "mean_absolute_difference_as_percent_of_the_mean_size": 16.4, "mean_absolute_difference_in_changes_between_members_as_percent_of_their_mean_size": 6.8}, "rev-vdW-DF2 against r²SCAN+rVV10": {"on_each_member's_sign": {"agree": 4, "disagree": 0}, "on_each_pair's_order": {"agree": 5, "disagree": 0, "too_close_to_tell": 1}, "mean_difference": 0.05, "mean_absolute_difference_as_percent_of_the_mean_size": 14.3, "mean_absolute_difference_in_changes_between_members_as_percent_of_their_mean_size": 0.0}, "RPBE against r²SCAN+rVV10": {"on_each_member's_sign": {"agree": 2, "disagree": 0, "too_close_to_tell": 2}, "on_each_pair's_order": {"agree": 4, "disagree": 0, "too_close_to_tell": 2}, "mean_difference": 0.323, "mean_absolute_difference_as_percent_of_the_mean_size": 92.1, "mean_absolute_difference_in_changes_between_members_as_percent_of_their_mean_size": 56.8}, "ωB97M-V on a cluster against r²SCAN+rVV10": {"on_each_member's_sign": {"agree": 4, "disagree": 0}, "on_each_pair's_order": {"agree": 5, "disagree": 0, "too_close_to_tell": 1}, "mean_difference": 0.0525, "mean_absolute_difference_as_percent_of_the_mean_size": 15.0, "mean_absolute_difference_in_changes_between_members_as_percent_of_their_mean_size": 15.9}, "CCSD(T) on a cluster against r²SCAN+rVV10": {"on_each_member's_sign": {"agree": 2, "disagree": 0}, "on_each_pair's_order": {"agree": 0, "disagree": 0, "too_close_to_tell": 1}, "mean_difference": 0.075, "mean_absolute_difference_as_percent_of_the_mean_size": 25.0, "mean_absolute_difference_in_changes_between_members_as_percent_of_their_mean_size": 25.0}}}, {"quantity": "the reaction energy, in eV", "methods_and_checks": ["Plane-wave PAW DFT on slabs in VASP 6.6.1, with no zero-point terms. A learned potential proposed the structures, r²SCAN+rVV10 converged them, and any other method is a single point on those. Where 17 saddles from the same search were set against experiments, mostly for small molecules on silicon and metals, r²SCAN+rVV10's energy from the gas was off by 0.38 eV on average (70% of their mean size), and too low in 16. Against seven measured activation energies of eliminations from silanes, halodisilanes and germanes in the gas, r²SCAN+rVV10 with zero-point terms was off by 0.18 eV on average (8%), and missed our mark on the changes between like reactions (0.28 eV off, or about 100% of their mean size). On those molecules ωB97M-V (7%) and CCSD(T) (5%) met our marks. The highest step of one atom's removal didn't predict the measured activation energies of eight whole etches of Si and SiO₂, and missed our mark. Three of those, all by halogens or their atoms, had a stage for which no path to a stable product was found, and the other five were off by 0.8 eV on average (about 80%). These checks, and any counts of repeated searches, are from calculations in our DFT code, another code. The quickest 26 of 28 steps that were searched afresh in both codes had the same sort of outcome, though in one a search found only a part of the path. Their r²SCAN+rVV10 barriers and other energies differed by a mean 0.018 eV (under 2%), and by at most 0.05 eV but for two reaction energies (0.13 and 0.28 eV), whose searches probably found different products. The other 2 weren't compared. RPBE has no dispersion term, so can put a state that dispersion binds, as it does a large adsorbed molecule, far too high. The methods' agreement is therefore also counted without it. A value “on a cluster” is a hybrid's on the slab, corrected to the named method on a cluster that is cut from it, and so isn't independent of that hybrid's."], "members": [{"member": "0, (*GeH)(*Si)₂SiF, bond to *GeH (a dimer bond)", "note": "Its own record lists a doubt.", "r²SCAN+rVV10": -1.51, "HSE06-D3(BJ)": -1.33, "rev-vdW-DF2": -1.35, "RPBE": -0.94, "ωB97M-V on a cluster": -1.52}, {"member": "0, (*GeH)(*Si)₂SiF, bond to *Si (a back bond)", "note": "Its own record lists a doubt.", "r²SCAN+rVV10": -0.98, "HSE06-D3(BJ)": -0.75, "rev-vdW-DF2": -0.84, "RPBE": -0.47, "ωB97M-V on a cluster": -0.98}, {"member": "1, (*Si)₂SiF₂, bond to *Si (a back bond)", "note": "Its own record lists a doubt.", "r²SCAN+rVV10": -1.3, "CCSD(T) on a cluster": -1.27, "HSE06-D3(BJ)": -1.08, "rev-vdW-DF2": -1.1, "RPBE": -0.78, "ωB97M-V on a cluster": -1.31}, {"member": "2, (*Si)SiF₃, bond to *Si (a back bond)", "note": "Its own record lists a doubt. Earlier steps left its group in a pit, and the value includes the relief of any strain there.", "r²SCAN+rVV10": -1.43, "CCSD(T) on a cluster": -1.5, "HSE06-D3(BJ)": -1.21, "rev-vdW-DF2": -1.23, "RPBE": -1.73, "ωB97M-V on a cluster": -1.42}], "agreement": {"margin": 0.03, "all methods but RPBE and ωB97M-V on a cluster and CCSD(T) on a cluster": {"on_each_member's_sign": {"agree": 4, "disagree": 0}, "on_each_pair's_order": {"agree": 6, "disagree": 0}}, "all methods": {"on_each_member's_sign": {"agree": 4, "disagree": 0}, "on_each_pair's_order": {"agree": 5, "disagree": 1}}, "HSE06-D3(BJ) against r²SCAN+rVV10": {"on_each_member's_sign": {"agree": 4, "disagree": 0}, "on_each_pair's_order": {"agree": 6, "disagree": 0}, "mean_difference": 0.212, "mean_absolute_difference_as_percent_of_the_mean_size": 16.3, "mean_absolute_difference_in_changes_between_members_as_percent_of_their_mean_size": 8.7}, "rev-vdW-DF2 against r²SCAN+rVV10": {"on_each_member's_sign": {"agree": 4, "disagree": 0}, "on_each_pair's_order": {"agree": 6, "disagree": 0}, "mean_difference": 0.175, "mean_absolute_difference_as_percent_of_the_mean_size": 13.4, "mean_absolute_difference_in_changes_between_members_as_percent_of_their_mean_size": 12.8}, "RPBE against r²SCAN+rVV10": {"on_each_member's_sign": {"agree": 4, "disagree": 0}, "on_each_pair's_order": {"agree": 5, "disagree": 1}, "mean_difference": 0.325, "mean_absolute_difference_as_percent_of_the_mean_size": 36.4, "mean_absolute_difference_in_changes_between_members_as_percent_of_their_mean_size": 152.3}, "ωB97M-V on a cluster against r²SCAN+rVV10": {"on_each_member's_sign": {"agree": 4, "disagree": 0}, "on_each_pair's_order": {"agree": 6, "disagree": 0}, "mean_difference": -0.0025, "mean_absolute_difference_as_percent_of_the_mean_size": 0.6, "mean_absolute_difference_in_changes_between_members_as_percent_of_their_mean_size": 4.1}, "CCSD(T) on a cluster against r²SCAN+rVV10": {"on_each_member's_sign": {"agree": 2, "disagree": 0}, "on_each_pair's_order": {"agree": 1, "disagree": 0}, "mean_difference": -0.02, "mean_absolute_difference_as_percent_of_the_mean_size": 3.7, "mean_absolute_difference_in_changes_between_members_as_percent_of_their_mean_size": 76.9}}}]}